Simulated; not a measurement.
{"formula": "Sn2P2S6", "space_group": "P2_1/c", "property": "band gap under pressure", "method": {"name": "r²SCAN, from cells of slightly less and more volume with the shape and atoms relaxed, at 0 K", "program": "dft", "known_error": "In our tests of r²SCAN on nine mostly stiff crystals without moments, the gap's dE/d ln V was on average 1.0 eV from the measured one and its dE/dP 7 meV per GPa, though a soft crystal's error per GPa can be many times that."}, "notes": ["The slopes leave out spin–orbit coupling, which can change them.", "The remaining notes are on the crystal's structure and ground state.", "A real form can lie above another if it is made at high pressure or temperature. DFT can also misrank two forms, as r²SCAN puts rutile above anatase, and hcp Co above bcc.", "The gap in r²SCAN is typically 20 to 30% too narrow, by our tests."], "caution": "The crystal's structure or ground state is in some doubt; see the notes after the results.", "values": {"gap_slope_with_pressure_meV_per_GPa": -237, "gap_slope_with_log_volume_eV": 4.32, "least_direct_gap_slope_with_log_volume_eV": 3.84, "hydrostatic_bulk_modulus_GPa": 18.2}, "structure": {"cell": {"a": 6.575, "b": 7.657, "c": 11.508, "beta": 123.83}, "sites": [["Sn", "4e", 0.2397, 0.1491, 0.2832], ["P", "4e", 0.1243, 0.605, 0.0711], ["S", "4e", 0.097, 0.2024, 0.94], ["S", "4e", 0.2986, 0.6871, 0.9792], ["S", "4e", 0.3538, 0.0008, 0.7625]], "relaxed_in": "r²SCAN", "starting_structure": "a calculated one from the Materials Project"}, "ground_state": {"method": "r²SCAN", "program": "dft", "energy_above_hull_meV_per_atom": 7, "band_gap_eV": 2.02, "band_gap_with_spin_orbit_eV": 1.99, "magnetic_order": "none"}, "notes_on_the_results": {"notes": ["With 2% less and more volume (steps of 0.02 in ln V), and the shape and atoms relaxed, the pressure changes by +0.39 and −0.34 GPa, which is a bulk modulus of 18.2 GPa. Each 1% of volume changes a by 0.13%, b by 0.58% and c by 0.27%, and the angles too.", "The r²SCAN gap changes by −87 meV when squeezed and by +86 meV when stretched, so dE/d ln V is 4.32 eV and dE/dP is −237.3 meV per GPa.", "The least direct gap changes by −77 meV when squeezed and by +77 meV when stretched, so its dE/d ln V is 3.84 eV and its dE/dP is −210.5 meV per GPa.", "The remaining notes are on the crystal's structure and ground state.", "The crystal lies 7 meV per atom above another structure of this formula, a measured one (COD 7222638) in space group Pc."]}, "run_times": {"this_property": ["r²SCAN relaxation in a fixed cell, 9 runs (20 atoms, 80 k-points): from 15 s (5 steps) to 42 s (7 steps) on 16 vCPUs (AMD EPYC), summing to 3.8 min.", "r²SCAN single point with band energies, 3 runs (20 atoms, 24 k-points): from 9 s (bands at 39 k-points) to 14 s (bands at 51 k-points) on 16 vCPUs (AMD EPYC), summing to 34 s.", "Together these used 70 vCPU-minutes."]}}